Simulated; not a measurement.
{"formula": "TmRhAl", "space_group": "Pnma", "property": "plasma frequency and Fermi velocity", "method": {"name": "r²SCAN", "program": "Our DFT code and BoltzTraP2 26.3.1", "known_error": "In our tests on 28 metals, its plasma frequencies missed the measured ones by 13% in the median and were mostly too high, most of all in the magnets Fe and FeSn, at 1.7 and 2.6 times the measured."}, "notes": ["BoltzTraP2 interpolated the bands from 1078 irreducible k-points. The sums over the Fermi surface are at 300 K, without spin–orbit coupling. The plasma frequency is Drude's, unscreened. All electrons are taken to have one mean free path λ, which isn't calculated. Correlations that make electrons heavier are left out.", "The remaining notes are on the crystal's structure and ground state.", "Tm is calculated as trivalent, with its 4f electrons held in the core, so their moment and levels are left out. Its PAW file is pslibrary's, regenerated with an added f projector that was set by agreement with VASP."], "caution": "The crystal's structure or ground state is in some doubt; see the notes after the results.", "values": {"plasma_frequency_eV": 3.74, "rms_fermi_velocity_1e5_m_per_s": 4.36, "resistivity_times_mean_free_path_1e-16_ohm_m2": 16.4, "lowest_plasma_frequency_eV": 2.17, "highest_plasma_frequency_eV": 4.85, "resistivity_times_mean_free_path_along_best_axis_1e-16_ohm_m2": 9.92, "resistivity_times_mean_free_path_along_worst_axis_1e-16_ohm_m2": 50.5}, "structure": {"cell": {"a": 6.75, "b": 4.139, "c": 7.884}, "sites": [["Tm", "4c", 0.0367, 0.25, 0.1783], ["Rh", "4c", 0.2626, 0.25, 0.8762], ["Al", "4c", 0.1352, 0.25, 0.5588]], "relaxed_in": "r²SCAN", "starting_structure": "a calculated one from the Materials Project"}, "ground_state": {"method": "r²SCAN", "program": "our DFT code", "energy_above_hull_meV_per_atom": 0, "magnetic_order_without_4f_moments": "none"}, "notes_on_the_results": {"notes": ["The plasma frequency is 4.85 eV along b, 3.71 along a and 2.17 along c, with a root mean square of 3.74. On their own k-mesh, these sums have 0.52 states per eV and atom at the Fermi level.", "The resistivity times λ is 9.92 × 10⁻¹⁶ Ω m² along b, 16.1 along a and 50.5 along c, with a harmonic mean of 16.4.", "The remaining notes are on the crystal's structure and ground state.", "Learned potentials relaxed some other structures of this formula and put them higher, and DFT didn't calculate them, so one may still be lower."]}, "run_times": {"this_property": ["Our DFT code, r²SCAN single point with band energies, 7 runs (12 atoms, 224 k-points): from 8 s (bands at 69 k-points) to 28 s (bands at 430 k-points) on 16 vCPUs (AMD EPYC), summing to 2.1 min.", "BoltzTraP2, band interpolation and Boltzmann transport, 4 runs (12 atoms, 7 bands): from 3 s (69 irreducible k-points) to 9 s (1,078 irreducible k-points) on 4 vCPUs (AMD EPYC), summing to 21 s.", "Together these used 35 vCPU-minutes."]}}